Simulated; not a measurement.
{"formula": "Ba3BiRh2O9", "space_group": "P-3m1", "property": "band gap", "method": {"name": "HSE06, without phonons or spin–orbit coupling", "program": "dft", "known_error": "In our one test on a magnet of a 4d or 5d metal HSE06's gap was about 2 eV wider than the measured one, and in 44 magnetic insulators of 3d metals it missed by 0.7 eV on average."}, "notes": ["The least direct gap is taken within one spin.", "Spin–orbit coupling, which is left out, may narrow or close this gap.", "In our tests on 266 insulators with bismuth, it took 0.45 eV off the gap in the median, and up to 1.7.", "HSE06 with spin–orbit coupling isn't set up here for magnets.", "An atomic sphere holds only a third to three quarters of a 4d or 5d ion's spin.", "The remaining notes are on the crystal's structure and ground state.", "Without a U, r²SCAN can turn an insulating oxide or halide with moments into a metal.", "The magnetic orders were compared without spin–orbit coupling, which is strong on Rh, and can change which is lowest.", "r²SCAN can give a metal moments that are too large, or that the real one lacks, and can choose the wrong order."], "caution": "Some of these results are doubtful; see the notes after them.", "values": {"band_gap_eV": 0.25, "gap_type": "between opposite spins", "valence_top_at": "A", "conduction_bottom_at": "K", "least_direct_gap_eV": 0.8, "least_direct_gap_at": "L", "band_gap_with_spin_orbit_eV": null, "sizes_of_the_largest_moments_within_atomic_spheres_μB": {"Rh": 0.91, "O": 0.24}}, "structure": {"cell": {"a": 5.854, "c": 7.206}, "sites": [["Ba", "1a", 0, 0, 0], ["Ba", "2d", "1/3", "2/3", 0.3252], ["Bi", "1b", 0, 0, 0.5], ["Rh", "2d", "1/3", "2/3", 0.8467], ["O", "3e", 0.5, 0, 0], ["O", "6i", 0.1779, 0.8221, 0.6835]], "relaxed_in": "r²SCAN", "starting_structure": "a calculated one from the Alexandria database"}, "ground_state": {"method": "r²SCAN", "program": "dft", "energy_above_hull_meV_per_atom": 48, "band_gap_eV": 0.0, "band_gap_with_spin_orbit_eV": 0.0, "magnetic_order": "ferromagnetic"}, "notes_on_the_results": {"notes": ["The valence top is in the majority spin, and the conduction bottom in the other.", "HSE06's state is the lower of two that were found with the d or f orbitals filled differently, by 16 meV per atom.", "HSE06 can hold up moments and open a false gap in a compound of a 4d or 5d metal that is really a metal, as many ruthenates and molybdates are.", "The remaining notes are on the crystal's structure and ground state.", "The Rh ions lie on a symmetry axis and, by a rough count from the net moment, may have their d level partly filled, and no run started from a Jahn–Teller distortion that alternates from ion to ion. So r²SCAN could have missed a gap that needs such a distortion, or an order of the orbitals or charges."]}, "run_times": {"this_property": ["HSE06 single point with band energies, 3 runs (15 atoms, 100 k-points, spin-polarised): from 74 s to 2.8 min (both of those: bands at 9 k-points) on 16 vCPUs (AMD EPYC), summing to 6.5 min.", "PBEsol+U single point, 4 runs (15 atoms, 18 k-points, spin-polarised): 10 to 30 s each on 4 vCPUs (Intel Xeon), summing to 65 s.", "PBEsol+U search for the lowest filling of the orbitals (15 atoms, 18 k-points, spin-polarised, light settings): 3.6 min on 4 vCPUs (Intel Xeon).", "Together these used 2.0 vCPU-hours."]}}